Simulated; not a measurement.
{"formula": "MoSe2", "space_group": "P6_3/mmc", "property": "the elastic constants, and the bulk, shear and Young's moduli", "method": {"name": "small strains, starting from the crystal as relaxed in vdW-DF2", "program": "VASP 6.6.1", "run_in": "vdW-DF2", "as_run": ["VASP strained the relaxed crystal, in vdW-DF2."], "by_quantity": ["bulk modulus: vdW-DF2, Hill's mean"], "in_general": "The cell is strained slightly along each independent direction, its atoms are relaxed, and the elastic constants are read from the stresses, in the ground state's own method and magnetic order. The moduli are Hill's means for a dense polycrystal at 0 K. They say how a perfect crystal gives at first, and nothing of when it yields or breaks. Our DFT code, VASP or ABINIT gives the forces and stresses, and our own scripts fit the constants to them. Outside our DFT code they also relax the atoms, and they correct VASP's stress for its cutoff."}, "notes": ["VASP strained the relaxed crystal, in vdW-DF2."], "caution": "Some of these results are doubtful; see the notes after them.", "structure": {"cell": {"a": 3.448, "c": 13.673}, "sites": [["Mo", "2c", "1/3", "2/3", 0.25], ["Se", "4f", "1/3", "2/3", 0.626]], "relaxed_in": "vdW-DF2", "starting_structure": "a calculated one from the Materials Project"}, "values": {"bulk_modulus_in_GPa": 38, "shear_modulus_in_GPa": 21, "Young's_modulus_in_GPa": 53}, "notes_on_the_results": {"notes": ["Elastic constants in GPa (atoms relaxed under strains of about 1%, x along a and y in the plane of a and b): C₁₁ = 134, C₁₂ = 38.0, C₁₃ = 9.3, C₃₃ = 36.1, C₄₄ = 6.8.", "A polycrystal, by Hill's mean: bulk modulus 37.7 GPa, shear modulus 20.9 GPa, Young's modulus 53.0 GPa, Poisson's ratio 0.27. The crystal is so anisotropic that the mean is only a rough guide, since Reuss's and Voigt's bounds put the bulk modulus between 29.1 and 46.3 GPa and the shear modulus between 13.1 and 28.7 GPa."]}, "run_times": {"this_calculation": ["The learned potential PET-OMat, finite-difference Hessian to precondition DFT's relaxation, 5 runs (6 atoms): 10 to 13 s each on 4 vCPUs (AMD EPYC), summing to 57 s.", "VASP, vdW-DF2 relaxation in a fixed cell for the elastic constants, 5 runs (6 atoms, 432 k-points): from 40 s (1 step) to 5.0 min (3 steps) on 16 vCPUs, summing to 13 min.", "VASP, vdW-DF2 single point for the elastic constants (6 atoms, 432 k-points): 47 s on 16 vCPUs (AMD EPYC).", "Together these used 3.6 vCPU-hours."]}}